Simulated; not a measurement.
{"fragment": "SiH2Cl", "formula": "SiH2Cl", "covered_by": "Cl*, 10 in the cell, or 8.5 a nm²", "face": "CoSi(100)", "about": "Part of a network of reactions for the thermal atomic layer deposition of CoSi on itself. The slab was cut from the crystal at rev-vdW-DF2's lattice (a = 4.419 Å), and is 7.5 Å thick, with its lowest 50% of atoms held and Co and Si outermost. In rev-vdW-DF2 it had the lowest surface energy, by only 1 to 3%, of 29 endings of 6 low-index faces that aren't polar, each in its smallest cell, at chemical potentials midway between those of the film's equilibria with its two neighbouring solids. In rev-vdW-DF2's tests of this slab with Cl, CO and an adatom, a finer k-mesh than the energies' moved an energy of adsorption by up to 0.008 eV (0.5%), a wider cell (where the site was the same) by 0.005 eV (0.3%), and more held layers by 0.01 eV (0.7%), where the percentages are of those energies' mean size. The clean slab has no moment in rev-vdW-DF2, but r²SCAN+rVV10 has a magnetic state that is 20 meV an atom lower, which isn't used.", "method": "Plane-wave PAW DFT in our DFT code. rev-vdW-DF2 made the structures and vibrations, from starts that learned potentials proposed, and r²SCAN+rVV10, optB88-vdW and RPBE are single points on those structures. optB88-vdW is close kin to rev-vdW-DF2, so their agreement shows little. RPBE has no dispersion, so it binds large fragments too weakly, to the slab and to each other. A star marks what is adsorbed. Energies are electronic, with no zero-point energy unless they say so. PET-MAD ran with D3 dispersion. The slab is Co48Si48, with its lowest 48 atoms held, in a cell of 1.17 nm² by 25 Å, with a dipole correction. Its k-mesh is 2×2 shifted for structures and 3×3 for energies, which are extrapolated from a Gaussian smearing of 0.2 eV. Each energy had a search for lower electronic states. rev-vdW-DF2's also tested for a magnet, and the other methods have spin only where it found one. In a bond or a structure the slab's atoms are marked (s) and the layer's (l), and z is from the slab's highest atom under the layer alone. Atoms count as bonded within 1.22 times the sum of their covalent radii plus 0.1 Å, and hollows of different stacking aren't told apart. Wavenumbers are with the slab held still, so by the reduced mass the stretch of a bond to one of its atoms is too low, by up to about half where that atom is much the lighter. The layer is held still too, so the stretch of a heavy atom's bond to one of its light atoms can be several times too low. The layer's copies are spectators, and whatever the equation names is added to them. Every structure has that same count, which stay whole on the slab but are arranged anew, and its energy is taken against the layer alone, as its own search arranged it, which needn't be the lowest way. What is added can squeeze the spectators into the rest of a small cell, which can cost more than on a wide face at this coverage. Only a metal atom that is added, bare or in a complex, may bond to spectators, and not if one of its ligands is their like. Any other bond to one counts as another species, and so as another step. Whether such a layer would form, or last at a process's temperature, isn't tested here.", "the_layer_alone_in_rev-vdW-DF2": {"copies_by_their_bonds": {"Cl to 1 Co and 1 Si": 8, "Cl to 1 Si": 2}, "it_rebuilds_the_face": "It moves atoms of the slab by up to about 1.1 Å."}, "known_errors": ["Against 9 binding energies of H, O and small molecules on Ru, Rh and Ir, derived from measurements, the mean absolute error was 0.33 eV (29% of the mean size) in rev-vdW-DF2, 0.49 (43%) in r²SCAN+rVV10, 0.33 (29%) in optB88-vdW and 0.29 (25%) in RPBE. In rev-vdW-DF2, all of them were too strong. RPBE's error is mostly that of NH₃ and two alkanes, which it binds too weakly or not at all. In rev-vdW-DF2, 7 differences between them of over 0.2 eV (0.61 on average) were 25% off, and 100% had the right sign. So rev-vdW-DF2 missed our pass mark (0.2 eV and 25%, with differences under 50% off and 85% right in sign). Trends between faces are barely tested. No measured case had a halogen, a precursor or a large ligand, or was on Mo or a compound.", "That check is of clean faces. Among spectators only two values were checked, water's binding among O on Ru and CO's barrier to burning among O on Rh (with 0.44 of a layer, against the measured 0.5), and the mean absolute error was 0.18 eV (20% of the mean size) in rev-vdW-DF2, 0.33 (37%) in r²SCAN+rVV10, 0.18 (21%) in optB88-vdW and 0.27 (30%) in RPBE. These are too few for a pass.", "A lower arrangement may exist. A fragment that is no step's reactant has seldom had such a start.", "Of 161 random states and tops on covered faces, a search twice as long from another seed found one lower by over 0.1 eV for 29 (18%), by 1.12 eV at most, and only a higher one for 25. It found one for 1 of the 2 that had none.", "In 14 random cases with no spin in the narrower cells, VASP's r²SCAN+rVV10 gave the saddles' heights over their two ends within 0.008 eV of this program's on average (1.0% of their mean size), and 0.04 eV at worst."], "search": "The learned potential PET-MAD relaxed 124 starts, and then 64 changes to the lowest. Some were set aside, as it bonded to a spectator (47 starts); a spectator rose out of contact with the slab (21 starts); one of the slab's atoms left its site (3 starts); it broke up (1 start). Another learned potential relaxed the lowest again. DFT relaxed 4 of the proposed structures.", "reaction": "SiH4(g) + HCl(g) → SiH2Cl* + 1.5 H2(g)", "its_energy_eV": {"covered": {"rev-vdW-DF2": -0.57, "r²SCAN+rVV10": -0.68, "optB88-vdW": -0.41, "RPBE": 0.78, "range": "1.46 eV, 239% of their mean size (0.27 eV without RPBE)", "signs": "differ, but only by RPBE's"}, "clean": {"rev-vdW-DF2": -2.28, "r²SCAN+rVV10": -2.54, "optB88-vdW": -2.12, "RPBE": -1.39}}, "rise_from_the_clean_face_eV": {"rev-vdW-DF2": 1.71, "r²SCAN+rVV10": 1.86, "optB88-vdW": 1.71, "RPBE": 2.17, "range": "0.46 eV, 25% of their mean size (0.15 eV without RPBE)", "signs": "agree"}, "in_rev-vdW-DF2": {"bonded": "Si to 2 Co and 3 Si; H to 1 Co", "bonded_on_the_clean_face": "Si to 2 Co and 2 Si; H to 1 Co; Cl to 1 Co", "bonds_to_the_slab_Å": {"Si1–Co(s)": [2.29, 2.39], "Si1–Si(s)": [2.75, 2.86, 2.88], "H3–Co(s)": [1.58]}, "own_bonds_Å": {"Si1–H2": 1.48, "Si1–H3": 1.7, "Si1–Cl4": 2.08}, "bader_charge_e": 0.11, "bader_charges_e": {"Si1": 1.85, "H2": -0.62, "H3": -0.43, "Cl4": -0.69}, "work_function_eV": {"the_layer_alone": 5.66, "with_it": 5.72}, "wavenumbers_cm-1": "91 130 167 211 262 508 528 649 822 1111 1670 2241", "to_the_nearest_spectators_Å": ["H2–Cl(l) 2.42", "H3–Cl(l) 2.75", "Si1–Cl(l) 3.24"], "structure_Å": "Si1 0.00 0.00 0.65; H2 0.25 1.42 0.98; H3 -1.70 0.00 0.69; Cl4 0.54 -0.73 2.52; Co(s) 0.77 -0.71 -1.49; Si(s) -0.27 1.54 -1.61; Si(s) -0.76 -2.44 -0.68; Si(s) 2.35 0.81 -0.76; Co(s) -1.68 -0.23 -0.88; Cl(l) 1.28 3.57 1.37; Cl(l) -4.33 0.21 1.44; Cl(l) -1.27 -2.90 1.33"}, "notes_on_the_results": {"doubts": ["SiH2Cl*, with the layer, moves an atom of the slab by about 1.15 Å, so it doesn't simply lie on the face as that was cut."]}, "run_times": ["a search for a fragment's layers with the learned potential PET-MAD (114 atoms): 3,923 s on 16 vCPUs (AMD EPYC).", "anneals by molecular dynamics, and relaxations with a learned potential, and not DFT (106 atoms): 85 s on one shared H100.", "relaxations with a learned potential, and not DFT, 2 runs (106 to 110 atoms): 1 s each on one shared H100.", "rev-vdW-DF2 relaxation of a slab in our DFT code, 9 runs (106 to 110 atoms): 69 to 155 s each on 16 vCPUs (AMD EPYC).", "rev-vdW-DF2 single point on a slab in our DFT code, with a search for lower electronic states, 3 runs (106 to 110 atoms): 36 to 1,077 s each on 16 vCPUs (AMD EPYC, Intel Xeon).", "a search for a fragment's poses with the learned potential PET-MAD (100 atoms): 215 s on 16 vCPUs (AMD EPYC).", "a search for a fragment's poses among spectators with the learned potential PET-MAD (110 atoms): 742 s on 16 vCPUs (AMD EPYC).", "r²SCAN+rVV10 single point on a slab in our DFT code, with a search for lower electronic states, 2 runs (106 to 110 atoms): 188 to 488 s each on 16 vCPUs (AMD EPYC, Intel Xeon).", "optB88-vdW single point on a slab in our DFT code, with a search for lower electronic states, 2 runs (106 to 110 atoms): 56 to 81 s each on 16 vCPUs (AMD EPYC, Intel Xeon).", "RPBE single point on a slab in our DFT code, with a search for lower electronic states, 2 runs (106 to 110 atoms): 47 to 96 s each on 16 vCPUs (AMD EPYC, Intel Xeon).", "rev-vdW-DF2 force constants of an adsorbate by finite differences in our DFT code (110 atoms): 315 s on 16 vCPUs (AMD EPYC)."]}